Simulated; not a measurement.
{"formula": "Ag2Zr(SeO3)2F2", "space_group": "Cmce", "property": "effective masses", "method": {"name": "r²SCAN without spin–orbit coupling or phonons, as the bare bands' conductivity masses, averaged over each edge's carriers at 300 K", "program": "The DFT code and BoltzTraP2 26.3.1", "known_error": "In our tests against HSE06 with spin–orbit coupling, r²SCAN's mean masses were 8% off for the electrons of 12 semiconductors and 13% off for the holes of nine, which were mostly too light."}, "notes": ["A carrier's mass is the harmonic mean over directions.", "The distance to the next band is the least at one k-point, among the states within 0.1 eV of the edge.", "Values are capped at 50 mₑ. A heavier mass is only rough, and the interpolation's noise can make it far too light.", "The remaining notes are on the crystal's structure and ground state.", "r²SCAN puts Cu's and Ag's filled d levels too high, so such a compound's gap is typically 0.8 to 1.5 eV too narrow, and can close."], "structure": {"cell": {"a": 7.404, "b": 31.432, "c": 6.29}, "sites": [["Ag", "8d", 0.2204, 0, 0], ["Ag", "8e", 0.25, 0.2328, 0.25], ["Zr", "8e", 0.25, 0.1193, 0.25], ["Se", "8f", 0, 0.0756, 0.6623], ["Se", "8f", 0, 0.182, 0.8721], ["O", "8f", 0, 0.0243, 0.7364], ["O", "8f", 0, 0.2353, 0.9161], ["O", "16g", 0.183, 0.0741, 0.491], ["O", "16g", 0.1823, 0.1685, 0.0259], ["F", "8f", 0, 0.0933, 0.1215], ["F", "8f", 0, 0.1453, 0.3869]], "relaxed_in": "r²SCAN", "starting_structure": "a measured one from the Crystallography Open Database"}, "values": {"electron_mass_mₑ": 1.0, "electron_masses_by_direction_mₑ": {"along a": 0.85, "along c": 0.96, "along b": 1.3}, "electron_density_of_states_mass_mₑ": 0.93, "effective_density_of_conduction_states_at_300_K_per_cm3": 2.3e+19, "conduction_bottom_at": "Γ", "distance_to_the_next_conduction_band_eV": 0.26, "hole_mass_mₑ": 2.9, "hole_masses_by_direction_mₑ": {"along c": 1.9, "along a": 2.0, "along b": "over 50"}, "hole_density_of_states_mass_mₑ": 3.0, "effective_density_of_valence_states_at_300_K_per_cm3": 1.3e+20, "valence_top_at": "Γ", "distance_to_the_next_valence_band_eV": 0.08}, "ground_state": {"method": "r²SCAN", "program": "dft", "energy_above_hull_meV_per_atom": 0, "magnetic_order": "none"}, "notes_on_the_results": {"notes": ["Holes, whose edge lies at Γ: 1.87 mₑ along c, 1.99 along a and over 5600 along b, with a harmonic mean of 2.89. Their density-of-states mass, with all bands and valleys, is 2.99 mₑ. At the edge's own wavevector, the next band lies 0.11 eV lower. Among the states within 0.1 eV of the edge, that vertical distance falls to about 0.08 eV."]}, "run_times": {"this_property": ["r²SCAN single point with band energies, 5 runs (52 atoms, 12 k-points): from 20 s (bands at 21 k-points) to 3.0 min (bands at 320 k-points) on 16 vCPUs (AMD EPYC), summing to 8.0 min.", "r²SCAN single point with band energies (52 atoms, 12 k-points, bands at 1 k-point): 22 s on 4 vCPUs (AMD EPYC).", "BoltzTraP2, band interpolation and Boltzmann transport (52 atoms, 7 bands, 224 irreducible k-points): 3 s on 4 vCPUs (AMD EPYC).", "Together these used 2.2 vCPU-hours."]}}